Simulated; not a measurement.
{"formula": "ZnSe0.491S0.509", "space_group": "F-43m", "property": "random alloy", "of": {"alloy": "ZnSe1-xSx", "x": 0.509}, "method": {"name": "r²SCAN on a special quasirandom cell of 110 atoms, at 0 K and without the entropy of mixing; the gap is HSE06's without spin–orbit coupling, self-consistent on one k-point, plus what a dense mesh adds in the end members, and with degenerate band edges averaged", "program": "The DFT code, and icet 4.0 for the arrangement", "known_error": "In our tests on 14 alloys of tetrahedral semiconductors, the gap (with spin–orbit coupling, where that was calculated) was on average 0.2 eV narrower than the measured one (mostly at low temperature); outside the nitrides the bowing was on average 0.1 eV off, and usually too small; and six alloys' interaction parameters lay on average 0.03 eV from those fitted to phase diagrams, usually above."}, "notes": ["The distances are means over each shared site's 4 nearest atoms.", "The formation energy is relative to hcp Zn, trigonal Se and orthorhombic S₈.", "Our list of phases has no other structure of this formula, so none was compared."], "values": {"band_gap_eV": 2.81, "band_gap_with_spin_orbit_eV": 2.73, "gap_type": "direct", "valence_top_at": "Γ", "conduction_bottom_at": "Γ", "bowing_at_this_x_eV": 0.38, "end_members_gaps_in_this_structure_eV": {"ZnSe": 2.42, "ZnS": 3.38}, "mixing_energy_meV_per_atom": 8.0, "interaction_parameter_eV_per_shared_site": 0.064, "formation_energy_eV_per_atom": -0.91, "density_g_per_cm3": 4.75, "volume_Å3_per_atom": 21.06, "volume_above_vegards_law_percent": -0.1, "mean_nearest_neighbour_distances_Å": {"Zn–Se": 2.44, "Zn–S": 2.35}}, "structure": {"cell": {"a": 5.523}, "sites": [["Zn", "4a", 0, 0, 0], [{"Se": 0.491, "S": 0.509}, "4c", 0.25, 0.25, 0.25]], "relaxed_in": "r²SCAN", "starting_structure": "one between the relaxed ZnSe and ZnS, both begun in the structure of ZnSe, which is a measured one from the Crystallography Open Database"}, "ground_state": {"method": "r²SCAN", "program": "dft", "energy_above_hull_meV_per_atom": 8}, "notes_on_the_results": {"notes": ["The gap with spin–orbit coupling is HSE06's, less the 0.08 eV that the coupling takes from r²SCAN's gap in this cell.", "The structure is the supercell's average, in ZnSe's symmetry, and the atoms lie up to 0.15 Å from its sites. A learned potential took the relaxation's first steps, and DFT finished it."]}, "run_times": {"this_property": ["r²SCAN single point, 6 runs (2 atoms): from 1 s (9×9×9 k-mesh) to 11 s (440 k-points) on 4 vCPUs, summing to 21 s.", "r²SCAN relaxation, 2 runs (2 atoms, 6×6×6 k-mesh): 3 s (3 steps) and 4 s (2 steps) on 4 vCPUs (Intel Xeon).", "r²SCAN relaxation (110 atoms, 2×2×2 k-mesh, 4 steps): 10 min on 16 vCPUs (AMD EPYC).", "r²SCAN single point with band energies, 6 runs (2 atoms): from 1 s (6×6×6 k-mesh, bands at 2 k-points) to 5 s (55 k-points, bands at 1 k-point) on 4 vCPUs, summing to 15 s.", "r²SCAN single point with band energies (110 atoms, 1 k-point, bands at 1 k-point): 61 s on 16 vCPUs (AMD EPYC).", "The learned potential PET-MAD, first guess at the structure, which DFT may not use (2 atoms): 10 s on 4 vCPUs (Intel Xeon).", "The learned potential PET-MAD, relaxations of the shaken end members, with the choice of their supercell (110 atoms): 51 s on 4 vCPUs (Intel Xeon).", "HSE06 single point with band energies, 4 runs (2 atoms, bands at 1 k-point): from 4 s to 12 s (both of those: 6×6×6 k-mesh) on 16 vCPUs (AMD EPYC), summing to 30 s.", "icet and the learned potential PET-MAD, search for a special quasirandom structure, and its relaxation to start DFT from (110 atoms): 58 s on 4 vCPUs (AMD EPYC).", "r²SCAN+SOC single point with band energies, 2 runs (2 atoms, 55 k-points, bands at 1 k-point): 5 to 10 s each on 4 vCPUs.", "r²SCAN+SOC single point with band energies (110 atoms, 1 k-point, bands at 1 k-point): 15 min on 32 vCPUs (AMD EPYC).", "HSE06 single point with unfolded bands (110 atoms, 1 k-point, bands at 1 k-point): 8.7 min on 32 vCPUs (AMD EPYC).", "Together these used 16 vCPU-hours.", "Its runs, timed or not, include those on its pure end members."]}}